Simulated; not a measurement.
{"formula": "Gd2WO6", "space_group": "P2_12_12_1", "property": "a calculation that gave no result", "of": {"calculation": "a search for hops in a learned potential", "settings": {"ion": "O", "by": "interstitial"}}, "method": {"name": "a search for hops in a learned potential, for the crystal as relaxed in r²SCAN", "program": "UPET 0.3.1, and the DFT code"}, "notes": ["The remaining notes are on the crystal's structure and ground state.", "A real form can lie above another if it is made at high pressure or temperature. DFT can also misrank two forms, as r²SCAN puts rutile above anatase, and hcp Co above bcc.", "In a wide-gap oxide of Ti, V, Nb, Ta, Mo or W, the gap in r²SCAN is typically 0 to 15% below the measured edge of absorption, by our tests.", "r²SCAN can choose the wrong magnetic order, or give one to a crystal that really has none."], "caution": "The crystal's structure or ground state is in some doubt; see the notes after the results.", "structure": {"cell": {"a": 5.286, "b": 9.15, "c": 10.015}, "sites": [["Gd", "4a", 0.0218, 0.1037, 0.4648], ["Gd", "4a", 0.0342, 0.2194, 0.8711], ["W", "4a", 0.0405, 0.4954, 0.3482], ["O", "4a", 0.077, 0.8464, 0.0288], ["O", "4a", 0.1731, 0.9519, 0.2924], ["O", "4a", 0.1872, 0.6364, 0.8201], ["O", "4a", 0.1897, 0.6383, 0.2379], ["O", "4a", 0.226, 0.112, 0.0668], ["O", "4a", 0.2495, 0.5897, 0.492]], "relaxed_in": "r²SCAN", "starting_structure": "a calculated one from the Materials Project"}, "ground_state": {"method": "r²SCAN", "program": "dft", "energy_above_hull_meV_per_atom": 8, "magnetic_order": "antiferromagnetic", "kind_of_order_is_decided_in_this_method": false}, "notes_on_the_results": {"notes": ["No barrier is given for interstitial O, since the learned potential PET-OMat lets the extra O bond to another, as a neutral atom would and an ion wouldn't, so it may have missed the ion's own hops. So DFT had no sound path to calculate. The search ran in the learned potential PET-OMat, in a supercell of 72 atoms that repeats every 10.6 Å, with the crystal's lattice held. The interstitial and its saddles were then relaxed again in a cell of 288 atoms (17.2 Å), whose energies are given. The potential has no notion of charge. The interstitial can rest in several forms. Form A is at (0.07, 0.69, 0.26), with 1 W at 2.08 Å and 1 O at 1.50 Å. Form B, which is 0.13 eV higher, is at (0.00, 0.38, 0.54), with 1 W at 2.22 Å and 1 O at 1.50 Å. Form C, which is 0.13 eV higher, is at (0.19, 0.29, 0.28), with 1 W at 2.18 Å and 1 O at 1.49 Å. Form D, which is 0.18 eV higher, is at (0.36, 0.26, 0.34), with 1 O at 1.47 Å. Form E, which is 0.21 eV higher, is at (0.06, 0.89, 0.32), with 1 W at 2.08 Å and 1 O at 1.50 Å. Form F, which is 0.27 eV higher, is at (0.35, 0.03, 0.32), with 1 O at 1.48 Å. Form G, which is 0.04 eV higher, is a pair of O atoms 2.06 Å apart that share one O2 site. Form H, which is 0.04 eV higher, is a pair of O atoms 2.06 Å apart that share one O4 site. Form I, which is 0.43 eV higher, is at (0.11, 0.20, 0.15), with 1 W at 2.10 Å and 1 O at 1.49 Å. Form K, which is 0.35 eV higher, is a pair of O atoms 2.02 Å apart that share one O3 site. Form L, which is 0.79 eV higher, is at (0.34, 0.06, 0.15), with 1 W at 2.17 Å and 1 O at 1.48 Å. Form J is 0.49 eV higher and M is 0.87 eV higher. Energies are counted from the interstitial's lowest form. The interstitial's lowest hops are one from form E to form F, in which 2 atoms move together, by 1.22 and 0.85 Å, with its saddle at 0.35 eV; one from form A to form H, of 1.00 Å, at 0.42 eV; one from form G to form K, in which 3 atoms move together, by 1.53, 0.97 and 0.76 Å, at 0.44 eV (0.73 in the smaller cell); one from form A to form J, in which 2 atoms move together, by 1.60 and 0.84 Å, at 0.53 eV; one from form H to form J, in which 2 atoms move together, by 1.10 and 0.83 Å, at 0.53 eV. Of 80 candidate hops, 46 were followed to a saddle. The search dropped 7 of the 80 beforehand, for lying over about 5 eV halfway or for sliding to another resting place. As the potential relaxes them, without DFT, the hops that it followed to a saddle cross the crystal along a at 0.76 eV, which fails a check and may be far off. That figure doesn't count as a value. Every barrier, place, length and energy here, but the perfect crystal's, comes from structures that the learned potential relaxed and DFT didn't. The potential's own figures are also in doubt, since the interstitial's forms shift against each other by 0.31 eV between supercells of 72 and 288 atoms. Within one search, any second potential only recalculates the energies, with no atom moved, and its figures aren't given here.", "The remaining notes are on the crystal's structure and ground state.", "The crystal lies 8 meV per atom above another structure of this formula, one built by analogy with a form of Sm₂WO₆, in space group P2/c.", "The magnetic order is undecided, since the lowest states are too close to rank with confidence."]}, "run_times": {"this_calculation": ["The learned potential PET-OMat, relaxations and nudged elastic bands for an interstitial's hops, then single points of the smaller cell in MACE-MPA-0 (73 atoms, at least 46 paths, minima and saddles relaxed again with 289 atoms): 4.0 h on 16 vCPUs (Intel Xeon)."]}}